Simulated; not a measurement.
{"series": "Interstitials at the basal 90° Shockley partial (C core; single period) in 4H-SiC", "what_changes": "the defect", "about": "These values are gathered from the members' own records, and the series may have further members that aren't given here. A pair of members is compared in the methods that have both. The methods disagree on it if two put it in opposite orders, each by more than any stated margin, and it's otherwise too close to tell if one is within that margin. Signs are counted likewise. A percentage is null where the mean size is within the margin. Agreement between methods doesn't show that they're right.", "quantities": [{"quantity": "the binding energy at the best place found, with the Fermi level at mid-gap unless a note says otherwise, in eV (positive for attraction)", "methods_and_checks": ["Plane-wave PAW DFT, on periodic arrays of dislocations 1 to 4 nm apart. r²SCAN relaxed the structures, and the other methods are single points. This kind of calculation missed its small check against measurements. In Si, r²SCAN binds neutral O 44% and neutral B 90% more strongly than measured, and neutral Au 53% more weakly, though measurements average over sites. A weaker check of sites, mostly against images of nitride alloys, passed with 9 of 10: in eight cases in GaN, AlN and diamond (four from one experiment) r²SCAN puts the solute on the observed side of the core, as its size alone would, and in GaN it picks the dislocation that gathers more Al, but not the one that gathers more Mg. Binding energies in other hosts, and the charge levels, are unchecked."], "members": [{"member": "H", "note": "Its charge is 0 at the core and +1 in the perfect crystal. Its record lists doubts.", "r²SCAN": 2.27, "HSE06": 1.92, "dielectric-dependent r²SCAN hybrid": 2.28}, {"member": "He", "note": "Its record lists doubts.", "r²SCAN": 0.68, "HSE06": 0.66, "dielectric-dependent r²SCAN hybrid": 0.68}, {"member": "Li", "note": "Its charge is +1 at the core and +1 in the perfect crystal. Its record lists doubts.", "r²SCAN": 0.85, "HSE06": 0.83, "dielectric-dependent r²SCAN hybrid": 0.85}, {"member": "B", "note": "Its charge is 0 at the core and +1 in the perfect crystal. Its record lists doubts.", "r²SCAN": 5.35, "HSE06": 4.91, "dielectric-dependent r²SCAN hybrid": 5.46}, {"member": "C", "note": "Its record lists doubts.", "r²SCAN": 5.56, "HSE06": 5.65, "dielectric-dependent r²SCAN hybrid": 5.63}, {"member": "N", "note": "Its charge is +1 at the core and 0 in the perfect crystal. Its record lists doubts.", "r²SCAN": 5.99, "HSE06": 6.11, "dielectric-dependent r²SCAN hybrid": 6.13}, {"member": "O", "note": "Its charge is +1 at the core and 0 in the perfect crystal. Its record lists doubts.", "r²SCAN": 4.94, "HSE06": 4.93, "dielectric-dependent r²SCAN hybrid": 5.09}, {"member": "F", "note": "Its charge is +2 at the core and −1 in the perfect crystal. Its record lists doubts.", "r²SCAN": 2.22, "HSE06": 2.61, "dielectric-dependent r²SCAN hybrid": 2.52}, {"member": "Na", "note": "Its charge is +1 at the core and +1 in the perfect crystal. Its record lists doubts.", "r²SCAN": 2.13, "HSE06": 2.11, "dielectric-dependent r²SCAN hybrid": 2.13}, {"member": "Al", "note": "Its charge is +1 at the core and +3 in the perfect crystal. Its record lists doubts.", "r²SCAN": 4.51, "HSE06": 4.17, "dielectric-dependent r²SCAN hybrid": 4.47}, {"member": "Si", "note": "Its charge is 0 at the core and +2 in the perfect crystal. Its record lists doubts.", "r²SCAN": 6.44, "HSE06": 6.02, "dielectric-dependent r²SCAN hybrid": 6.58}, {"member": "Ni", "note": "Its record lists doubts.", "r²SCAN": 2.27, "HSE06": 2.0, "dielectric-dependent r²SCAN hybrid": 2.22}], "agreement": {"margin": 0.03, "all methods": {"on_each_member's_sign": {"agree": 12, "disagree": 0}, "on_each_pair's_order": {"agree": 59, "disagree": 6, "too_close_to_tell": 1}}, "HSE06 against r²SCAN": {"on_each_member's_sign": {"agree": 12, "disagree": 0}, "on_each_pair's_order": {"agree": 59, "disagree": 5, "too_close_to_tell": 2}, "mean_difference": -0.108, "mean_absolute_difference_as_percent_of_the_mean_size": 5.8, "mean_absolute_difference_in_changes_between_members_as_percent_of_their_mean_size": 12.2}, "dielectric-dependent r²SCAN hybrid against r²SCAN": {"on_each_member's_sign": {"agree": 12, "disagree": 0}, "on_each_pair's_order": {"agree": 63, "disagree": 2, "too_close_to_tell": 1}, "mean_difference": 0.0692, "mean_absolute_difference_as_percent_of_the_mean_size": 2.3, "mean_absolute_difference_in_changes_between_members_as_percent_of_their_mean_size": 4.8}}}]}